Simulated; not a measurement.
{"formula": "Ca7RuN6", "space_group": "Pbcn", "property": "refractive index and optical absorption", "method": {"name": "r²SCAN by independent particles, moved to HSE06's gap, without excitons, local fields, phonons or spin–orbit coupling", "program": "dft"}, "notes": ["The onsets share the error of HSE06's gap. In our tests on 13 compounds of Ru, Rh or Os without moments, to which it gave under 2.3 eV, HSE06's gap was always wider than the measured one, by 0.35 eV on average.", "Coordinates of k are in the reciprocal axes of the conventional cell."], "caution": "Some of these results are doubtful; see the notes after them.", "values": {"refractive_index_at_long_wavelengths": 2.98, "electronic_permittivity": 8.86, "refractive_index_at_589_nm": 1.7, "refractive_index_at_589_nm_by_polarisation": {"along a": 1.56, "along b": 1.84, "along c": 1.88}, "birefringence_at_long_wavelengths": 0.091, "birefringence_at_589_nm": 0.326, "abbe_number": null, "onset_of_direct_absorption_at_1_per_μm_eV": 1.21, "onset_above_band_gap_eV": 0.03, "onset_of_direct_absorption_at_10_per_μm_eV": 1.31, "direct_absorption_at_589_nm_per_μm": 19, "efficiency_of_an_ideal_solar_cell_0.5_μm_thick_by_direct_absorption_percent": 32.1}, "structure": {"cell": {"a": 10.9, "b": 6.195, "c": 13.232}, "sites": [["Ca", "4c", 0, 0.0639, 0.25], ["Ca", "8d", 0.0379, 0.2282, 0.5209], ["Ca", "8d", 0.2061, 0.398, 0.1119], ["Ca", "8d", 0.2253, 0.3661, 0.8709], ["Ru", "4c", 0, 0.5748, 0.25], ["N", "8d", 0.0376, 0.3966, 0.3638], ["N", "8d", 0.134, 0.2416, 0.7042], ["N", "8d", 0.1673, 0.0958, 0.9895]], "relaxed_in": "r²SCAN", "starting_structure": "a calculated one from the Materials Project"}, "ground_state": {"method": "r²SCAN", "program": "dft", "energy_above_hull_meV_per_atom": 100, "magnetic_order": "none"}, "notes_on_the_results": {"notes": ["The shift to HSE06's gap, of 0.64 eV, is probably set by d or f levels. It would then be false for the other transitions, and this spectrum far from the real one.", "Every transition is moved up by 0.64 eV, which makes the least direct gap 1.19 eV, as in HSE06. That is also its band gap, to within 0.02 eV.", "The transition across r²SCAN's least direct gap, at a point near k = (0, 0.24, 0.11), is weak: its Kane energy 2|p|²/m is 0.02 eV, as a mean over polarisations (0.07 along a, 0.00 along b and 0.00 along c). The first transition at that point whose mean Kane energy is 1 eV or more lies 2.17 eV higher.", "The polarisations' onsets lie close together: their spread, from where one reaches 1 per μm to where all do, is 0.07 eV.", "Up to 8 eV, the mean ε₂, smoothed by 0.1 eV, has peaks of 11 at 1.5 eV, 5.8 at 3.3 eV and 8.2 at 5.8 eV.", "Light of 589 nm lies above the direct gap, so the index there is the real part of a complex one, which we haven't tested and which can change fast with the wavelength. The mean index rises by 0.3596 from 656 to 486 nm, for an Abbe number of 1.9, which doesn't count, since the crystal absorbs at or near those wavelengths.", "Sunlight (AM1.5G) offers 40.8 mA/cm² above the band gap of 1.18 eV, of which a film 500 nm thick on a mirror, with no reflection at its front, absorbs 39.2. With only the radiative loss of a perfect absorber with that gap, a film's efficiency would be 32.1%. That is as uncertain as the absorption near the edge.", "The shift exceeds the gap that it corrects, so the strength of the absorption near the edge is uncertain.", "The remaining notes are on the crystal's structure and ground state.", "In r²SCAN, a gap as narrow as this crystal's is often half the real one, or less."], "on_the_method": {"known_error": "In our test on pyrite, in which so large a shift was set by d levels, this method put the edge of absorption over 1 eV too high."}}, "run_times": {"this_property": ["HSE06 single point with band energies (56 atoms, 8 k-points, bands at 8 k-points): 36 s on 32 vCPUs (AMD EPYC).", "r²SCAN single point with independent-particle optics (56 atoms, 40 k-points, 20-point k-mesh for the optics, 574 bands, k·p interpolation between the k-points): 4.4 min on 16 vCPUs (Intel Xeon).", "r²SCAN single point with independent-particle optics (56 atoms, 40 k-points, 1 k-point for the optics, 233 empty bands): 86 s on 16 vCPUs (Intel Xeon).", "Together these used 1.9 vCPU-hours."]}}